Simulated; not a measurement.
{"formula": "BaTi6O13", "space_group": "P-1", "property": "spin–orbit splittings at the band edges", "method": {"name": "r²SCAN with spin–orbit coupling", "program": "dft", "known_error": "In our tests on 11 semiconductors with no atom heavier than tellurium, r²SCAN's split-off energies were typically 5% under the measured ones (in Carrier and Wei, arXiv:cond-mat/0403409), while its gaps are usually too narrow, and its spin splittings have had only one test against measurement (Sakano et al., arXiv:1205.3005)."}, "notes": ["The bands, and so the gap, were made self-consistent with spin–orbit coupling, with no atom moved.", "The crystal has an inversion, which with time reversal keeps every level twofold, so no band's spins are split.", "Coordinates of k are in the reciprocal axes of the conventional cell.", "The remaining notes are on the crystal's structure and ground state.", "In a wide-gap oxide of Ti, V, Nb, Ta, Mo or W, the gap in r²SCAN is typically 0 to 15% below the measured edge of absorption, by our tests."], "structure": {"cell": {"a": 7.481, "b": 7.538, "c": 9.893, "alpha": 72.44, "beta": 74.54, "gamma": 60.99}, "sites": [["Ba", "2i", 0.1756, 0.0313, 0.1307], ["Ti", "2i", 0.092, 0.1554, 0.503], ["Ti", "2i", 0.1812, 0.3716, 0.7517], ["Ti", "2i", 0.255, 0.5079, 0.2793], ["Ti", "2i", 0.2907, 0.5411, 0.981], ["Ti", "2i", 0.3691, 0.7247, 0.5029], ["Ti", "2i", 0.4218, 0.9165, 0.7682], ["O", "2i", 0.0472, 0.4147, 0.3743], ["O", "2i", 0.0628, 0.6754, 0.1405], ["O", "2i", 0.1017, 0.8739, 0.5995], ["O", "2i", 0.1301, 0.5421, 0.8721], ["O", "2i", 0.1909, 0.7116, 0.3767], ["O", "2i", 0.2236, 0.1513, 0.6397], ["O", "2i", 0.2406, 0.8288, 0.8905], ["O", "2i", 0.3317, 0.9899, 0.3875], ["O", "2i", 0.3442, 0.2924, 0.1395], ["O", "2i", 0.3734, 0.1309, 0.853], ["O", "2i", 0.3817, 0.4457, 0.6092], ["O", "2i", 0.4446, 0.5827, 0.117], ["O", "2i", 0.4827, 0.2763, 0.3665]], "relaxed_in": "r²SCAN", "starting_structure": "a measured one from the Crystallography Open Database"}, "values": {"r²SCAN_gap_without_the_coupling_eV": 3.14, "r²SCAN_gap_with_the_coupling_eV": 3.14, "valence_top_at": "zone-boundary point k = (0, 0, 0.5)", "conduction_bottom_at": "near k = (0.05, 0.48, 0.58)", "valence_spin_splitting_meV": 0, "valence_spin_splitting_coefficient_α_eV_Å": 0, "conduction_spin_splitting_meV": 0, "conduction_spin_splitting_coefficient_α_eV_Å": 0}, "ground_state": {"method": "r²SCAN", "program": "dft", "energy_above_hull_meV_per_atom": 1, "magnetic_order": "none"}, "notes_on_the_results": {"notes": ["Without the coupling, neither edge is a threefold level that lies clear of the other bands, so no split-off energy is given."]}, "run_times": {"this_property": ["r²SCAN+SOC single point with band energies (40 atoms, 3×3×3 k-mesh, with a search for the band edges): 66 min on 16 vCPUs (AMD EPYC)."]}}